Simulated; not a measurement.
{"title": "Infrared bands of the groups that end Si(100)-(2×1), with one Cl on each dimer atom", "sort": "a face's ending", "surface": "Si(100)-(2×1), with one Cl on each dimer atom", "series": [{"series": "faces that are ended with Cl", "what_changes": "the surface", "here": "Si(100)-(2×1), with one Cl on each dimer atom"}], "method": {"structures": "The slab was cut from the bulk crystal, with 7 atomic layers and an H-capped back. The lowest 2 layers and their H are held. r²SCAN+rVV10 in our DFT code relaxed the slab. The periodic cell is 10.87 by 10.87 Å at 90°, with about 10 Å of vacuum along z. For this record each method relaxed all but the 32 held atoms again, in that same cell, by our quasi-Newton optimiser on VASP's forces, to 0.015 eV/Å unless a doubt says otherwise.", "dft": "Plane-wave PAW DFT in VASP 6.6.1, with a cutoff of 520 eV, a 2×2 mesh of k-points shifted from Γ by 0.5 and 0.5 of a step, Gaussian smearing of 0.01 eV, a dipole correction, and no spin unless a note says so. A value is r²SCAN+rVV10's unless it names another method.", "vibrations": "Each method's force constants are from central differences of its forces, at ±0.03 Å, or ±0.015 Å for an H on C, N, O, F or another H. Only the atoms whose positions are listed move: the top's ending groups, and usually the atoms that hold them. The others are held in place, and atoms that a translation of the slab relates share their constants.", "bands": "A band gathers nearby modes with one assignment, and gives their summed intensity and their mean wavenumber, weighted by the intensities of r²SCAN+rVV10's modes. Another method's modes, and those with every moving H replaced by D, are matched by overlap, and left out where that is poor. Modes under 300 cm⁻¹ aren't given, nor the slab's own, nor most that are dark because like groups move out of phase. A band's coupling is the kinetic energy that the held neighbours would have as free masses, as a share of its own. It's stated from 4%, where the band is less sure, and the band is left out from 8%, or from 30% for a ligand's own motion. Some that are given still lie among the slab's own phonons, and would mix with them.", "assignments": "Our code makes the assignments, by each bond's share of the potential energy and the bends' kinetic energies. Shares are rough for bends, and for bonds in a ring or a bridge, so a name with a share under half is unsure too. “On” lists a group's bonded neighbours, and a dash says nothing of a bond's order. A force constant is the Cartesian one between the bond's two atoms, along the bond, and not a valence one.", "intensities": "An intensity is the usual double-harmonic one, per mole of cells, for only the named directions of the field. The normal one is from the slope of the whole cell's dipole, so it includes the slab's screening, and is that for a field in the vacuum. That slope is found from the forces in fields of ±0.1 V/Å. The in-plane one sums both directions, from PBEsol's Born charges by perturbation theory, with no dipole correction. These are rough on so few k-points, and what their sum misses zero by is taken off the slab's own heavy atoms. "}, "known_errors": ["Against 31 measured bands of groups on semiconductors, r²SCAN+rVV10's wavenumbers (with anharmonicity for stretches of H, and otherwise harmonic) are a median 0.6% off, or 12 cm⁻¹, with 12 too high. 30 are within 6%, and the worst is 7% off. Of 23 differences of 20 cm⁻¹ or more between like bands, 23 have the right sign, and their median error is 30%. That passed our marks, which were a median of 2.5%, nine in ten within 6%, four signs in five, and differences to 50%.", "Intensities weren't checked on surfaces. In 21 measured bands of 8 small gases, r²SCAN+rVV10's are a median 18% off, and lie between 0.7 and 1.6 times the measured ones, which are themselves unsure by 10 to 20%.", "On 10 structures, letting one more shell of atoms move moved the bands above 1200 cm⁻¹ by a median of under 0.1% (at most 0.9%), and moved or split the lower ones by a median 0.7% (at most 7.4%). The former's intensities of over 10 km/mol changed by a median of under 1% (at most 87%).", "On 10 structures, a cutoff of 800 eV with finer grids (or on a metal a finer k-mesh and semicore shells) moved the bands above 1200 cm⁻¹ by a median 0.4% (at most 0.9%), and moved or split the lower ones by a median 0.2% (at most 2.1%). The former's intensities of over 10 km/mol changed by a median 3% (at most 25%).", "Wavenumbers are unscaled, and are for this one structure at rest, with its periodic images moving in phase. Overtones, Fermi resonances, line widths, temperature, other conformers and sites, and coupling to groups that are held are all left out."], "on_this_surface": {"moving_atoms": "Si₈Cl₈", "modes_given": "8 of 48", "bands": [{"assignment": "Si–Cl stretch of Cl on Si", "at": "Cl73 Cl74 Cl75 Cl76 Cl77 Cl78 Cl79 Cl80", "modes": 1, "harmonic_per_cm": {"r²SCAN+rVV10": 589, "rev-vdW-DF2": 567, "PBEsol": 578}, "normal_intensity_km_per_mol": {"r²SCAN+rVV10": 100, "rev-vdW-DF2": 92, "PBEsol": 93}, "in_plane_intensity_km_per_mol": {"PBEsol": 0.0}, "bond_Å": {"r²SCAN+rVV10": 2.057, "rev-vdW-DF2": 2.074, "PBEsol": 2.062}, "force_constant_eV_per_Å2": 14.9}, {"assignment": "Si–Cl stretch of Cl on Si", "at": "Cl73 Cl74 Cl75 Cl76 Cl77 Cl78 Cl79 Cl80", "mixed_with": "motion of the slab's own bonds (11%)", "modes": 7, "harmonic_per_cm": {"r²SCAN+rVV10": 549, "rev-vdW-DF2": 528, "PBEsol": 539}, "range_per_cm": [529, 553], "normal_intensity_km_per_mol": {"r²SCAN+rVV10": 0.0, "rev-vdW-DF2": 0.0, "PBEsol": 0.0}, "in_plane_intensity_km_per_mol": {"PBEsol": 130}, "bond_Å": {"r²SCAN+rVV10": 2.057, "rev-vdW-DF2": 2.074, "PBEsol": 2.062}, "force_constant_eV_per_Å2": 14.9}], "agreement": "rev-vdW-DF2's wavenumbers lie a mean 3.8% below r²SCAN+rVV10's, and it agrees on the order of 1 of 1 pair of bands 20 to 200 cm⁻¹ apart. PBEsol's wavenumbers lie a mean 1.8% below r²SCAN+rVV10's, and it agrees on the order of 1 of 1 pair of bands 20 to 200 cm⁻¹ apart.", "positions_Å": "Si49 3.22 4.93 13.68; Si50 5.94 7.65 13.68; Si51 13.09 11.38 13.68; Si52 4.93 3.22 13.68; Si53 7.65 5.94 13.68; Si54 10.37 8.66 13.68; Si55 8.66 10.37 13.68; Si56 11.38 13.09 13.68; Cl73 2.73 5.43 15.62; Cl74 5.44 8.14 15.62; Cl75 13.58 10.88 15.62; Cl76 5.43 2.73 15.62; Cl77 8.14 5.45 15.62; Cl78 10.86 8.16 15.62; Cl79 8.16 10.86 15.62; Cl80 10.88 13.58 15.62"}, "run_times": ["r²SCAN+rVV10 relaxation in VASP, after a rough warm-up in PBEsol (80 atoms): 419 s on 32 vCPUs (Intel Xeon).", "r²SCAN+rVV10 force constants and dipole derivatives by finite differences in VASP, after a rough warm-up in PBEsol, 2 runs (80 atoms): 2,403 to 3,249 s each on 32 vCPUs (AMD EPYC).", "r²SCAN+rVV10 forces in two fields along the normal in VASP, after a rough warm-up in PBEsol (80 atoms): 534 s on 32 vCPUs (Intel Xeon).", "rev-vdW-DF2 relaxation in VASP, after a rough warm-up in PBEsol (80 atoms): 448 s on 16 vCPUs (AMD EPYC).", "rev-vdW-DF2 force constants and dipole derivatives by finite differences in VASP, after a rough warm-up in PBEsol, 2 runs (80 atoms): 1,689 to 2,063 s each on 16 vCPUs (Intel Xeon).", "rev-vdW-DF2 forces in two fields along the normal in VASP, after a rough warm-up in PBEsol (80 atoms): 458 s on 16 vCPUs (AMD EPYC).", "PBEsol relaxation in VASP, after a rough warm-up in PBEsol (80 atoms): 368 s on 16 vCPUs (AMD EPYC).", "PBEsol force constants and dipole derivatives by finite differences in VASP, after a rough warm-up in PBEsol, 2 runs (80 atoms): 1,131 to 1,217 s each on 16 vCPUs (Intel Xeon).", "PBEsol Born charges by perturbation theory in VASP, after a rough warm-up in PBEsol (80 atoms): 3,394 s on 16 vCPUs (AMD EPYC).", "PBEsol forces in two fields along the normal in VASP, after a rough warm-up in PBEsol (80 atoms): 251 s on 16 vCPUs (AMD EPYC)."]}